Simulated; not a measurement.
{"formula": "Y2ZrCo2", "space_group": "P4/mbm", "property": "magnetic ground state among collinear orders", "method": {"name": "r²SCAN", "program": "dft", "known_error": "On metals of V to Ni other than oxides and halides in our tests, it told rightly whether a magnet has a net moment or is an antiferromagnet in 82 of 96, made strong magnets' net moments 14% too large on average, and gave moments to 13 of 22 that have no magnetic order. Its competing phases and elements may have used any of our builds. Put on one zero, their energies agreed within 0.13 meV per atom in nine of ten, but about one magnetic run in fifty ended in another state."}, "notes": ["The moments are spins alone, and a site's is that within a sphere whose radius is about 0.4 of its atom's shortest bond.", "r²SCAN puts the magnetic metals Cr, Fe and Co too low in energy beside many of their compounds, so one that has been made can seem unstable, most of all where that element is among its competing phases.", "Plain r²SCAN's moments in the antiferromagnetic metals that we tested were about right where the measured ones are large, but 1 to 2 μB too high where those are about 2 μB or less. Plain r²SCAN also gives moments, small or large, to many metals that have no magnetic order."], "caution": "Some of these results are doubtful; see the notes after them.", "values": {"magnetic_order": "antiferromagnetic", "kind_of_order_is_decided_in_this_method": true, "net_moment_μB_per_formula_unit": 0.0, "site_moments_μB": {"Zr": [0.35, -0.35], "Co": [1.06, -1.06]}, "list_of_orders": [{"order": "the ground state's order (spins opposed in none of the Co–Co pairs at 2.19 Å, all of the Co–Zr pairs at 2.69 Å, none of the Co–Co pairs at 3.81 Å, all of the Zr–Zr pairs at 4.57 Å and all of the Co–Co pairs at 4.57 Å)", "energy_meV_per_magnetic_atom": -7.1}, {"order": "Co opposed to Zr (spins opposed in none of the Co–Co pairs at 2.19 Å, all of the Co–Zr pairs at 2.69 Å, none of the Co–Co pairs at 3.81 Å, none of the Zr–Zr pairs at 4.57 Å and none of the Co–Co pairs at 4.57 Å)", "energy_meV_per_magnetic_atom": 0}, {"order": "spins opposed in none of the Co–Co pairs at 2.19 Å, all at 3.81 Å and all at 4.57 Å (no moment on Zr and 0.8 μB on Co)", "energy_meV_per_magnetic_atom": 18.1}, {"order": "spins opposed in all of the Co–Co pairs at 2.19 Å, half at 3.81 Å and none at 4.57 Å (no moment on Zr and 0.6 μB on Co)", "energy_meV_per_magnetic_atom": 32}]}, "structure": {"cell": {"a": 6.711, "c": 4.575}, "sites": [["Y", "4g", 0.1776, 0.6776, 0], ["Zr", "2b", 0, 0, 0.5], ["Co", "4h", 0.3845, 0.8845, 0.5]], "relaxed_in": "r²SCAN", "starting_structure": "a calculated one from the Alexandria database"}, "ground_state": {"method": "r²SCAN", "program": "dft", "energy_above_hull_meV_per_atom": 155}, "notes_on_the_results": {"notes": ["By their coarse meshes of k-points, the list's energies can be several meV off.", "Another structure of this formula, one from Alexandria in space group Immm, lies 54 meV per atom below the crystal.", "Spins are parallel out to 3.81 Å, and opposed in all of the Co–Co pairs at 4.57 Å and in all at 5.07 Å. The spins form alternating (001) layers, 4.6 Å apart.", "This is the lowest state found from 18 collinear starts. The list's distances and energies, per Co, are from rougher runs with fewer k-points, on the structure relaxed from parallel spins. With the full k-points, and relaxed only where that promised a gain, this state lies 6.6 meV per Co below the state that parallel spins led to. Relaxing this order promised next to no gain, so its structure is the one to which the parallel start relaxed. Some spins of a parallel start turned over by themselves, so there is no relaxed parallel state to compare with. The list leaves out further states, from +18.3 up."]}}